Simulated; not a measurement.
{"formula": "Ra2CaPtO6", "space_group": "Fm-3m", "property": "relaxed structure and formation energy", "method": {"name": "r²SCAN", "program": "our DFT code", "known_error": "On oxides and halides in our tests, it missed measured formation enthalpies by 0.07 eV per atom and volumes by 1% on average."}, "notes": ["A learned potential took the relaxation's first steps, and DFT finished it. No distortion of lower symmetry was looked for, except any that an order of spins or orbitals brings, so the crystal may be unstable against one.", "The values with spin–orbit coupling rest on a further run, with no atom moved and the spins started along c. All the others leave it out. In our tests on six compounds, our DFT code and VASP differed by 0.01 eV per atom on average in the coupling's effect on the formation energy.", "The hull is built from a list of measured and predicted phases of these elements, in the same method. Most of those were relaxed by a learned potential and then loosely by DFT, which in a few left the potential's cell as it was.", "In our tests the cohesive energies of 22 transition metals missed by 0.4 eV per atom on average, and a compound carries its elements' errors in proportion.", "The formation energy is relative to bcc Ra, fcc Ca, fcc Pt and O₂ molecules.", "Our list of phases has no other structure of this formula, so none was compared.", "Nearly all the compounds of Ra from which the hull is built are copies of like elements' compounds, so a missing competing phase is likelier than usual.", "Radium has no stable isotope, so this crystal is radioactive.", "Without a U, r²SCAN can turn an insulating oxide or halide with moments into a metal.", "The magnetic orders were compared without spin–orbit coupling, which is strong on Pt, and can change which is lowest.", "r²SCAN can give a metal moments that are too large, or that the real one lacks, and can choose the wrong order."], "caution": "Some of these results are doubtful; see the notes after them.", "structure": {"cell": {"a": 8.469}, "sites": [["Ra", "8c", 0.25, 0.25, 0.25], ["Ca", "4a", 0, 0, 0], ["Pt", "4b", 0.5, 0.5, 0.5], ["O", "24e", 0.2692, 0, 0]], "relaxed_in": "r²SCAN", "before_relaxation": {"source": "a guess, made by putting other elements into another crystal's structure, with its cell estimated from like compounds, by learned potentials and a fit to DFT's volumes", "space_group": "Fm-3m", "cell": {"a": 8.498}, "sites": [["Ra", "8c", 0.25, 0.25, 0.25], ["Ca", "4a", 0, 0, 0], ["Pt", "4b", 0.5, 0.5, 0.5], ["O", "24e", 0.2677, 0, 0]]}}, "values": {"formation_energy_eV_per_atom": -2.131, "energy_above_hull_meV_per_atom": 0, "cohesive_energy_eV_per_atom": 4.9, "band_gap_eV": 0.0, "states_at_fermi_level_per_eV_per_atom": 0.24, "unenhanced_sommerfeld_coefficient_mJ_per_K2_per_mol_of_atoms": 0.57, "density_g_per_cm3": 8.56, "volume_Å3_per_atom": 15.19, "magnetic_order": "ferromagnetic", "kind_of_order_is_decided_in_this_method": true, "net_moment_μB_per_formula_unit": 2.0, "formation_energy_with_spin_orbit_eV_per_atom": -2.145, "band_gap_with_spin_orbit_eV": 0.0, "states_at_fermi_level_with_spin_orbit_per_eV_per_atom": 0.25, "dimensions_of_bonding": 3, "is_polar": false, "nearest_neighbours_Å": {"Pt–O": 1.95, "Ca–O": 2.28, "Ra–O": 3.0}, "neighbours": {"Ra": "12 O at 3.00 Å [RaO₁₂ cuboctahedron]", "Ca": "6 O at 2.28 Å [CaO₆ octahedron]", "Pt": "6 O at 1.95 Å [PtO₆ octahedron]", "O": "1 Pt at 1.95 Å, 1 Ca at 2.28 Å and 4 Ra at 3.00 Å"}, "shortest_distances_of_other_pairs_Å": {"Ra–Ca": 3.67, "Ra–Pt": 3.67}, "lowest_mixture_of_other_formulas": [{"formula": "RaPtO3", "space_group": "P6_3mc", "share_of_atoms": 0.5, "formation_energy_eV_per_atom": -1.671, "structure_is_by_analogy": true}, {"formula": "RaO2", "space_group": "I4/mmm", "share_of_atoms": 0.3, "formation_energy_eV_per_atom": -1.966, "structure_is_by_analogy": true}, {"formula": "CaO", "space_group": "Fm-3m", "share_of_atoms": 0.2, "formation_energy_eV_per_atom": -3.219, "structure_is_from": "the Materials Project"}], "energy_above_that_mixture_meV_per_atom": -62}, "notes_on_the_results": {"notes": ["The states at the Fermi level are averaged over about 0.1 eV. Its bands overlap so little that this average may be what gives it most of them, so they and the Sommerfeld coefficient are only rough.", "Through its 12 O, Ra shares faces with 6 Ra, 4 Ca and 4 Pt, and corners with 12 Ra. Through its 6 O, Ca shares faces with 8 Ra, and corners with 6 Pt. Through its 6 O, Pt shares faces with 8 Ra, and corners with 6 Ca.", "The relaxed crystal is itself among the listed phases, one built by analogy with a form of Ba₂CaPtO₆.", "It has no gap, as the valence and conduction bands overlap, by at least 0.18 eV.", "With spin–orbit coupling it has no gap, as the valence and conduction bands, of both spins together, overlap by at least 0.09 eV. Without it there is none, as they overlap by at least 0.18 eV. The two overlaps come from different k-points, so a change in them needn't all be the coupling's.", "By the formula's charges, its Pt has four 5d electrons, and in an octahedron spin–orbit coupling usually leaves such an ion with no moment (J = 0). So the real crystal may well have no moments on Pt, and no order of them. In our tests K₂OsBr₆ and Ba₂YIrO₆ kept their moments even with the coupling, though both are really non-magnetic (Warzanowski et al., doi:10.1103/PhysRevB.108.125120, 2023; and Hammerath et al., arXiv:1707.06027, 2017)."]}, "run_times": {"relaxation_and_ground_state": ["The learned potential PET-MAD, first guess at the structure, which DFT may not use (10 atoms): 11 s on 4 vCPUs (Intel Xeon).", "Our DFT code, r²SCAN single point, 13 runs: from 3 s (10 atoms, 5×5×5 k-mesh, light settings) to 56 s (20 atoms, 64 k-points, spin-polarised, light settings) on 4 vCPUs, summing to 3.6 min.", "Our DFT code, r²SCAN single point, 3 runs (spin-polarised): from 32 s (40 atoms, 64 k-points, light settings) to 2.8 min (40 atoms, 256 k-points) on 16 vCPUs, summing to 4.0 min.", "Our DFT code, r²SCAN relaxation, 5 runs (spin-polarised): from 32 s (10 atoms, 245 k-points, 6 steps) to 3.0 min (40 atoms, 100 k-points, 5 steps) on 16 vCPUs, summing to 5.5 min.", "Our DFT code, r²SCAN single point with band energies, 4 runs (10 atoms, 1,024 k-points, spin-polarised): from 10 s (bands at 21 k-points) to 36 s (bands at 177 k-points) on 16 vCPUs (Intel Xeon), summing to 79 s.", "Our DFT code, r²SCAN single point with band energies (10 atoms, 1,024 k-points, bands at 5 k-points, spin-polarised): 23 s on 4 vCPUs (AMD EPYC).", "Our DFT code, r²SCAN single point with density of states (10 atoms, 5×5×5 k-mesh, 10×10×10 k-mesh for the density of states, spin-polarised): 20 s on 4 vCPUs (Intel Xeon).", "Our DFT code, r²SCAN+SOC single point with density of states (10 atoms, 5×5×5 k-mesh, 10×10×10 k-mesh for the density of states): 2.1 min on 16 vCPUs (Intel Xeon).", "Our DFT code, r²SCAN+SOC single point with band energies (10 atoms, 5×5×5 k-mesh, bands at 13 k-points): 79 s on 4 vCPUs (AMD EPYC).", "Together these used 3.8 vCPU-hours."]}}